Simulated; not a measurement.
{"formula": "Mn5Cr3O16", "space_group": "Cm", "property": "magnetic ground state among collinear orders", "method": {"name": "r²SCAN+U (U = 1.7 eV on Mn and 1 eV on Cr)", "program": "dft", "known_error": "On oxides and halides with a U in our tests, it told rightly whether a magnet has a net moment or is an antiferromagnet in 158 of 184, missed measured ordered moments by 0.3 μB on average, and gave an order to 10 of 11 that really have none. Its competing phases and elements may have used any of our builds. Put on one zero, their energies agreed within 0.13 meV per atom in nine of ten, but about one magnetic run in fifty ended in another state."}, "notes": ["The moments are spins alone, and a site's is that within a sphere whose radius is about 0.4 of its atom's shortest bond.", "A label such as Mn1 counts that element's sites, in the structure's order.", "In our tests on oxides, the gap in r²SCAN with a U missed measured ones by 0.5 eV on average, and was about as often too wide as too narrow."], "caution": "Some of these results are doubtful; see the notes after them.", "values": {"magnetic_order": "ferromagnetic", "kind_of_order_is_decided_in_this_method": true, "net_moment_μB_per_formula_unit": 21.0, "magnetisation_T": 1.0, "site_moments_μB": {"Mn1": 2.67, "Mn2": 2.71, "Mn3": 2.72, "Mn4": 2.67, "Cr1": 1.76, "Cr2": 1.76, "O1": 0.05, "O2": -0.14, "O3": -0.1, "O5": -0.13, "O7": 0.06, "O9": -0.1, "O10": -0.11, "O11": -0.09, "O12": -0.11}, "list_of_orders": [{"order": "parallel spins", "energy_meV_per_magnetic_atom": 0}, {"order": "spins opposed in none of the Cr2–Cr2 pairs at 2.82 Å, none of the Mn1–Mn2 pairs at 2.82 Å, none of the Mn4–Mn4 pairs at 2.83 Å, none of the Cr1–Mn4 pairs at 2.85 Å, none of the Mn3–Mn4 pairs at 2.85 Å, none of the Cr2–Mn3 pairs at 3.42 Å, all of the Cr1–Mn2 pairs at 3.43 Å and none of the Cr2–Mn3 pairs at 3.48 Å", "energy_meV_per_magnetic_atom": 4.6}, {"order": "spins opposed in none of the Cr2–Cr2 pairs at 2.82 Å, none of the Mn1–Mn2 pairs at 2.82 Å, none of the Mn4–Mn4 pairs at 2.83 Å, none of the Cr1–Mn4 pairs at 2.85 Å, all of the Mn3–Mn4 pairs at 2.85 Å, none of the Cr2–Mn3 pairs at 3.42 Å, none of the Cr1–Mn2 pairs at 3.43 Å and none of the Cr2–Mn3 pairs at 3.48 Å", "energy_meV_per_magnetic_atom": 4.9}, {"order": "spins opposed in all of the Cr2–Cr2 pairs at 2.82 Å, none of the Mn1–Mn2 pairs at 2.82 Å, all of the Mn4–Mn4 pairs at 2.83 Å, half of the Cr1–Mn4 pairs at 2.85 Å, half of the Mn3–Mn4 pairs at 2.85 Å, half of the Cr2–Mn3 pairs at 3.42 Å, none of the Cr1–Mn2 pairs at 3.43 Å and half of the Cr2–Mn3 pairs at 3.48 Å", "energy_meV_per_magnetic_atom": 25}, {"order": "Cr opposed to Mn (spins opposed in none of the Cr2–Cr2 pairs at 2.82 Å, none of the Mn1–Mn2 pairs at 2.82 Å, none of the Mn4–Mn4 pairs at 2.83 Å, all of the Cr1–Mn4 pairs at 2.85 Å, none of the Mn3–Mn4 pairs at 2.85 Å, all of the Cr2–Mn3 pairs at 3.42 Å, all of the Cr1–Mn2 pairs at 3.43 Å and all of the Cr2–Mn3 pairs at 3.48 Å)", "energy_meV_per_magnetic_atom": 43}]}, "structure": {"cell": {"a": 9.899, "b": 5.695, "c": 8.702, "beta": 90.4}, "sites": [["Mn", "2a", 0, 0, 0], ["Mn", "2a", 0.1604, 0, 0.7328], ["Mn", "2a", 0.495, 0, 0.234], ["Mn", "4b", 0.4147, 0.2484, 0.5029], ["Cr", "2a", 0.6662, 0, 0.5142], ["Cr", "4b", 0.2488, 0.2523, 0.0115], ["O", "2a", 0.1584, 0, 0.1181], ["O", "2a", 0.3022, 0, 0.8763], ["O", "2a", 0.3499, 0, 0.3728], ["O", "2a", 0.4919, 0, 0.6159], ["O", "2a", 0.6554, 0, 0.1055], ["O", "2a", 0.8322, 0, 0.397], ["O", "2a", 0.8326, 0, 0.8969], ["O", "2a", 0.9952, 0, 0.6141], ["O", "4b", 0.0674, 0.2839, 0.3747], ["O", "4b", 0.0898, 0.2172, 0.8726], ["O", "4b", 0.2428, 0.2478, 0.6098], ["O", "4b", 0.4118, 0.2447, 0.1104]], "relaxed_in": "r²SCAN+U (U = 1.7 eV on Mn and 1 eV on Cr)", "starting_structure": "a calculated one from the Materials Project"}, "ground_state": {"method": "r²SCAN+U", "program": "dft", "energy_above_hull_meV_per_atom": 77}, "notes_on_the_results": {"notes": ["By their coarse meshes of k-points, the list's energies can be several meV off.", "This is the lowest state found from 54 collinear starts. The list's distances and energies, per Mn or Cr atom, are from rougher runs with fewer k-points, on the structure relaxed from parallel spins. With the two compared states relaxed and with the full k-points, the best other state lies 4.1 meV per Mn or Cr atom higher. The list leaves out further states, from +7.5 up.", "The electrons with a U may settle in several states, and this is the lowest that a search found in this cell."]}}